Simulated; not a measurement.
{"material": "LaPt₅ on Ga₂AsSb(110)", "family": "metallic compounds on III–V and II–VI semiconductors", "design": {"semiconductor": "Ga2AsSb", "face": "(110)", "contact": "LaPt5"}, "name": "LaPt₅ on Ga₂AsSb(110)", "semiconductor": "Ga2AsSb", "semiconductor_face": "(110)", "contact": "LaPt5", "contact_structure": "relaxed from COD 1523073", "contact_space_group": "P6/mmm", "spin": "none, so any magnetic order is left out", "terminating_element": null, "segregated_element": null, "method": "Periodic cells of alternating semiconductor and contact, each with two interfaces and its own orientation of the contact, which takes the strain. The learned potential PET-MAD chose each cell's endings and arrangement. Our DFT code then relaxed all but the semiconductor's middle in r²SCAN (PAW, 480 eV). A barrier joins r²SCAN's Fermi level to the bulk's HSE06 band edges through the electrostatic potential in that middle, with spin–orbit coupling in the valence edge. It and the interface energy are means of the cell's two interfaces. The interface energy is against the bulk semiconductor and the strained contact, whose strain energy is the learned potential's, at the chemical potentials given, which are in the middle of any range that is left free, and against the pure element for any added atoms. That with no reservoir has each cell at the potentials that favour it least, of those that the two crystals allow with the difference between the two mixed elements held as given. A relaxation has settled once its forces are under 0.12 eV/Å and the next step promises under 0.03 eV, or once they are under 0.35 eV/Å and two steps have gained under 0.03 eV.", "check_against_measurements": {"summary": "This method failed its comparison with measurements on such contacts. Against 47 published barriers of cleanly laid contacts on III–V crystals, nearly all pure metals and two on an antimony-covered face, it was 0.30 eV off (root mean square), and 0.19 eV too low on average. The difference between two contacts on one crystal was 0.22 eV off, which is worse than the 0.17 eV of predicting none, though the difference between two semiconductors under one metal did beat that. These compounds, the ordered alloys and interface energies are unchecked. So these values are this method's, and aren't known to be a real contact's.", "properties": {}}, "notes": ["arsenic's chemical potential is against its layers as r²SCAN relaxed them, which lie much further apart than in grey arsenic", "every interface is clean and at 0 K; the search lets the outer 3 to 4 Å of each crystal mix, which for a reactive metal can take up most or all of the contact, as that may be only 11 Å thick", "the search is short and can miss the lowest arrangement, and the barriers have no image lowering or band bending", "the k-mesh is shifted to leave out the zone's centre, so states at a band's very edge aren't sampled; a negative barrier means that the Fermi level lies in the band, and its size is rough", "VASP supplied the band edges' small steps from the k-mesh to the true extrema, and the spin–orbit shift", "the two mixed elements' chemical potentials differ as the energies of formation of GaAs and GaSb do, or as nearly as the contact allows", "Ga₂AsSb is an ordered crystal, which stands for the alloy with equal parts", "a parent compound's calculated gap is 0.2 to 0.4 eV too narrow, so this crystal's is probably narrower than the real alloy's"], "caution": "Some of these results are doubtful; see the notes after them.", "electron_barrier_eV": 0.25, "hole_barrier_eV": 0.16, "hse06_band_gap_eV": 0.41, "interface_energy_J_per_m2": 0.22, "interface_energy_with_no_reservoir_J_per_m2": 0.45, "values_are": "means over the cells", "cells_without_a_result": 0, "barrier_standard_error_eV": 0.1, "barrier_standard_error_is": "from the 0.14 eV by which such a contact's cells usually scatter", "chemical_potentials_against_the_elements_eV": {"Ga": -0.2, "As": -0.63, "Sb": -0.2, "La": -2.51, "Pt": -0.5}, "cells": [{"contact_face": "(10-10)", "contact_strains_percent": [4.6, -1.1], "area_angstrom2": 98.6, "formula": "As24Ga52La12Pt53Sb28", "electron_barrier_eV": 0.29, "hole_barrier_eV": 0.12, "interface_energy_J_per_m2": 0.28, "k_mesh": [4, 2, 1], "largest_force_eV_per_angstrom": 0.076, "relaxation_settled": true, "thickest_mixed_layer_angstrom": 0.2, "contact_atoms": 65, "contact_atoms_over_3.6_angstrom_from_the_semiconductors": 38, "structure_from_the_learned_potential": {"lattice_angstrom": [[4.176, 5.905, 0.0], [-12.527, 5.905, 0.0], [2.932, 1.586, 39.941]], "species": ["La", "La", "La", "La", "Pt", "Pt", "Pt", "Pt", "Pt", "Pt", "Pt", "Pt", "Pt", "Pt", "Pt", "Pt", "Ga", "Pt", "Sb", "Ga", "Ga", "Ga", "Sb", "Sb", "Sb", "As", "As", "Ga", "As", "As", "Ga", "Ga", "Ga", "Ga", "Ga", "Ga", "Ga", "Sb", "Sb", "Sb", "Sb", "As", "Ga", "As", "Ga", "As", "Ga", "As", "Ga", "Ga", "Sb", "Ga", "Sb", "Ga", "Sb", "Ga", "Sb", "As", "Ga", "As", "Ga", "As", "Ga", "As", "Ga", "Ga", "Sb", "Ga", "Sb", "Ga", "Sb", "Ga", "Sb", "As", "Ga", "As", "Ga", "As", "Ga", "As", "Ga", "Ga", "Sb", "Ga", "Sb", "Ga", "Sb", "Ga", "Sb", "As", "As", "As", "As", "Ga", "Ga", "Ga", "Ga", "Ga", "Ga", "Ga", "Sb", "Sb", "Ga", "Sb", "Sb", "Ga", "Ga", "As", "As", "Ga", "As", "Ga", "As", "Sb", "Ga", "Ga", "Sb", "Sb", "Sb", "Ga", "Ga", "Pt", "Pt", "Pt", "Pt", "La", "La", "La", "La", "Pt", "Pt", "Pt", "Pt", "Pt", "Pt", "Pt", "Pt", "Pt", "Pt", "Pt", "Pt", "Pt", "Pt", "Pt", "Pt", "La", "La", "La", "La", "Pt", "Pt", "Pt", "Pt", "Pt", "Pt", "Pt", "Pt", "Pt", "Pt", "Pt", "Pt", "Pt", "Pt", "Pt", "Pt", "Pt", "Pt", "Pt", "Pt"], "cartesian_positions_angstrom": [[0.623, 5.246, -15.13], [-5.618, 8.071, -15.108], [-4.503, 3.897, -15.069], [-10.884, 6.78, -15.061], [-1.533, 2.581, -15.042], [-7.782, 5.442, -15.057], [-8.652, 9.888, -15.041], [-2.461, 6.793, -14.944], [-2.885, 9.119, -13.646], [3.082, 6.357, -13.453], [-2.098, 4.672, -13.202], [-8.553, 7.383, -13.223], [-6.951, 9.748, -12.99], [-0.614, 7.036, -12.914], [0.11, 2.837, -12.936], [-6.303, 5.716, -12.819], [-8.895, 4.886, -12.828], [-9.951, 9.776, -12.719], [-2.561, 2.283, -12.15], [-4.121, 5.254, -11.85], [0.404, 5.063, -11.817], [-8.238, 11.31, -11.511], [-5.846, 7.888, -11.568], [-2.775, 7.684, -11.53], [-10.546, 7.473, -11.497], [-8.371, 4.682, -9.49], [-4.201, 4.428, -9.439], [-2.115, 3.05, -9.533], [0.013, 4.424, -9.402], [-8.323, 10.323, -9.258], [-2.202, 9.133, -9.326], [-10.422, 8.973, -9.304], [-6.131, 9.094, -9.21], [-8.348, 5.779, -7.308], [-4.157, 5.79, -7.329], [-0.01, 5.808, -7.327], [-8.36, 11.755, -7.251], [-2.1, 1.497, -7.385], [-2.095, 7.399, -7.341], [-6.251, 7.352, -7.281], [-10.42, 7.363, -7.26], [-8.351, 4.429, -5.22], [-6.264, 8.96, -5.22], [-4.176, 4.429, -5.22], [-6.264, 3.055, -5.22], [-8.351, 10.334, -5.22], [2.088, 3.055, -5.22], [0.0, 4.429, -5.22], [-2.088, 3.055, -5.22], [-8.351, 5.803, -3.132], [-6.264, 7.381, -3.132], [-4.176, 5.803, -3.132], [-2.088, 7.381, -3.132], [-8.351, 11.708, -3.132], [-10.439, 7.381, -3.132], [0.0, 5.803, -3.132], [-2.088, 1.476, -3.132], [-8.351, 4.429, -1.044], [-6.264, 8.96, -1.044], [-4.176, 4.429, -1.044], [-6.264, 3.055, -1.044], [-8.351, 10.334, -1.044], [2.088, 3.055, -1.044], [0.0, 4.429, -1.044], [-2.088, 3.055, -1.044], [-8.351, 5.803, 1.044], [-6.264, 7.381, 1.044], [-4.176, 5.803, 1.044], [-2.088, 7.381, 1.044], [-8.351, 11.708, 1.044], [-10.439, 7.381, 1.044], [0.0, 5.803, 1.044], [-2.088, 1.476, 1.044], [-8.351, 4.429, 3.132], [-6.264, 8.96, 3.132], [-4.176, 4.429, 3.132], [-6.264, 3.055, 3.132], [-8.351, 10.334, 3.132], [2.088, 3.055, 3.132], [0.0, 4.429, 3.132], [-2.088, 3.055, 3.132], [-8.351, 5.803, 5.22], [-6.264, 7.381, 5.22], [-4.176, 5.803, 5.22], [-2.088, 7.381, 5.22], [-8.351, 11.708, 5.22], [-10.439, 7.381, 5.22], [0.0, 5.803, 5.22], [-2.088, 1.476, 5.22], [-8.349, 4.396, 7.272], [-8.375, 10.328, 7.302], [0.004, 4.455, 7.317], [-4.168, 4.44, 7.318], [-6.291, 8.976, 7.277], [-2.071, 3.068, 7.306], [-10.457, 8.944, 7.33], [-2.07, 8.944, 7.336], [-8.369, 5.781, 9.317], [-4.198, 5.871, 9.38], [0.032, 5.856, 9.407], [-6.308, 7.394, 9.338], [-2.026, 1.476, 9.381], [-8.365, 11.586, 9.467], [-10.473, 7.303, 9.39], [-2.089, 7.419, 9.484], [-2.094, 3.175, 11.359], [-6.396, 9.03, 11.382], [0.096, 4.433, 11.43], [-8.426, 4.452, 11.44], [-10.339, 8.922, 11.429], [-4.177, 4.503, 11.441], [-2.084, 8.996, 11.612], [-8.401, 10.44, 11.652], [-6.237, 7.077, 13.31], [-8.715, 6.004, 13.364], [1.043, 5.341, 13.574], [-2.368, 1.997, 13.633], [-10.923, 7.794, 13.851], [-1.92, 7.671, 13.915], [-4.155, 4.977, 13.927], [-5.366, 9.306, 14.552], [-4.288, 7.108, 15.282], [-4.071, 2.897, 15.385], [-9.93, 5.657, 15.459], [1.478, 3.963, 15.533], [-1.528, 5.121, 15.838], [-0.639, 0.657, 15.883], [-8.142, 8.402, 15.912], [-6.818, 4.336, 15.96], [-5.359, 9.214, 17.058], [0.888, 6.231, 17.172], [-10.645, 7.682, 17.262], [-4.19, 4.907, 17.221], [-2.452, 2.869, 17.805], [-6.067, 6.71, 17.892], [-3.466, 7.452, 17.916], [-7.144, 11.015, 17.937], [-0.883, 8.163, 17.894], [-8.713, 5.916, 17.956], [2.74, 4.366, 17.977], [0.137, 3.661, 17.996], [-1.698, 5.542, 18.755], [-0.618, 1.086, 18.797], [-7.918, 8.483, 18.811], [-6.887, 4.082, 18.815], [-4.274, 4.771, 20.292], [-5.306, 9.188, 20.296], [-10.537, 7.726, 20.354], [0.912, 6.266, 20.24], [-2.15, 7.759, 20.264], [-7.389, 6.286, 20.269], [-8.442, 10.689, 20.295], [-1.265, 3.298, 20.26], [-6.89, 4.054, 21.828], [-7.893, 8.495, 21.861], [-0.643, 1.103, 21.796], [-1.681, 5.527, 21.818], [-2.465, 2.948, 22.615], [-3.51, 7.368, 22.546], [-8.724, 5.92, 22.547], [2.762, 4.411, 22.573], [-0.896, 8.113, 22.636], [-6.085, 6.61, 22.561], [-7.149, 11.092, 22.622], [0.155, 3.676, 22.544], [-4.271, 4.769, 23.476], [-5.338, 9.229, 23.397], [-10.569, 7.777, 23.49], [0.938, 6.279, 23.314]]}, "structure_relaxed_in_r2scan": {"lattice_angstrom": [[4.176, 5.905, 0.0], [-12.527, 5.905, 0.0], [2.96, 1.583, 39.938]], "species": ["La", "La", "La", "La", "Pt", "Pt", "Pt", "Pt", "Pt", "Pt", "Pt", "Pt", "Pt", "Pt", "Pt", "Pt", "Ga", "Pt", "Sb", "Ga", "Ga", "Ga", "Sb", "Sb", "Sb", "As", "As", "Ga", "As", "As", "Ga", "Ga", "Ga", "Ga", "Ga", "Ga", "Ga", "Sb", "Sb", "Sb", "Sb", "As", "Ga", "As", "Ga", "As", "Ga", "As", "Ga", "Ga", "Sb", "Ga", "Sb", "Ga", "Sb", "Ga", "Sb", "As", "Ga", "As", "Ga", "As", "Ga", "As", "Ga", "Ga", "Sb", "Ga", "Sb", "Ga", "Sb", "Ga", "Sb", "As", "Ga", "As", "Ga", "As", "Ga", "As", "Ga", "Ga", "Sb", "Ga", "Sb", "Ga", "Sb", "Ga", "Sb", "As", "As", "As", "As", "Ga", "Ga", "Ga", "Ga", "Ga", "Ga", "Ga", "Sb", "Sb", "Ga", "Sb", "Sb", "Ga", "Ga", "As", "As", "Ga", "As", "Ga", "As", "Sb", "Ga", "Ga", "Sb", "Sb", "Sb", "Ga", "Ga", "Pt", "Pt", "Pt", "Pt", "La", "La", "La", "La", "Pt", "Pt", "Pt", "Pt", "Pt", "Pt", "Pt", "Pt", "Pt", "Pt", "Pt", "Pt", "Pt", "Pt", "Pt", "Pt", "La", "La", "La", "La", "Pt", "Pt", "Pt", "Pt", "Pt", "Pt", "Pt", "Pt", "Pt", "Pt", "Pt", "Pt", "Pt", "Pt", "Pt", "Pt", "Pt", "Pt", "Pt", "Pt"], "cartesian_positions_angstrom": [[0.632, 5.193, -15.131], [-5.582, 8.047, -15.107], [-4.511, 3.856, -15.1], [-10.904, 6.783, -15.094], [-1.568, 2.581, -15.038], [-7.798, 5.411, -15.055], [-8.702, 9.934, -15.002], [-2.423, 6.818, -14.966], [-2.863, 9.108, -13.62], [3.101, 6.37, -13.452], [-2.147, 4.702, -13.213], [-8.586, 7.398, -13.279], [-6.968, 9.736, -12.985], [-0.63, 7.064, -12.906], [0.102, 2.844, -12.931], [-6.338, 5.733, -12.807], [-8.903, 4.881, -12.842], [-9.965, 9.811, -12.654], [-2.555, 2.297, -12.183], [-4.151, 5.226, -11.827], [0.381, 5.075, -11.822], [-8.239, 11.319, -11.498], [-5.801, 7.898, -11.565], [-2.793, 7.663, -11.492], [-10.534, 7.482, -11.52], [-8.367, 4.69, -9.489], [-4.194, 4.419, -9.418], [-2.103, 3.023, -9.546], [0.015, 4.418, -9.407], [-8.316, 10.328, -9.239], [-2.191, 9.136, -9.32], [-10.407, 8.983, -9.306], [-6.127, 9.108, -9.186], [-8.344, 5.777, -7.297], [-4.152, 5.789, -7.317], [-0.012, 5.804, -7.32], [-8.357, 11.76, -7.236], [-2.1, 1.491, -7.381], [-2.092, 7.399, -7.342], [-6.25, 7.346, -7.276], [-10.413, 7.367, -7.267], [-8.351, 4.429, -5.22], [-6.264, 8.96, -5.22], [-4.176, 4.429, -5.22], [-6.264, 3.055, -5.22], [-8.351, 10.334, -5.22], [2.088, 3.055, -5.22], [0.0, 4.429, -5.22], [-2.088, 3.055, -5.22], [-8.351, 5.803, -3.132], [-6.264, 7.381, -3.132], [-4.176, 5.803, -3.132], [-2.088, 7.381, -3.132], [-8.351, 11.708, -3.132], [-10.439, 7.381, -3.132], [0.0, 5.803, -3.132], [-2.088, 1.476, -3.132], [-8.351, 4.429, -1.044], [-6.264, 8.96, -1.044], [-4.176, 4.429, -1.044], [-6.264, 3.055, -1.044], [-8.351, 10.334, -1.044], [2.088, 3.055, -1.044], [0.0, 4.429, -1.044], [-2.088, 3.055, -1.044], [-8.351, 5.803, 1.044], [-6.264, 7.381, 1.044], [-4.176, 5.803, 1.044], [-2.088, 7.381, 1.044], [-8.351, 11.708, 1.044], [-10.439, 7.381, 1.044], [0.0, 5.803, 1.044], [-2.088, 1.476, 1.044], [-8.351, 4.429, 3.132], [-6.264, 8.96, 3.132], [-4.176, 4.429, 3.132], [-6.264, 3.055, 3.132], [-8.351, 10.334, 3.132], [2.088, 3.055, 3.132], [0.0, 4.429, 3.132], [-2.088, 3.055, 3.132], [-8.351, 5.803, 5.22], [-6.264, 7.381, 5.22], [-4.176, 5.803, 5.22], [-2.088, 7.381, 5.22], [-8.351, 11.708, 5.22], [-10.439, 7.381, 5.22], [0.0, 5.803, 5.22], [-2.088, 1.476, 5.22], [-8.347, 4.393, 7.263], [-8.379, 10.33, 7.299], [0.002, 4.457, 7.311], [-4.167, 4.44, 7.316], [-6.296, 8.978, 7.274], [-2.073, 3.064, 7.306], [-10.461, 8.947, 7.323], [-2.07, 8.94, 7.334], [-8.371, 5.782, 9.295], [-4.192, 5.874, 9.364], [0.038, 5.855, 9.389], [-6.305, 7.394, 9.338], [-2.021, 1.477, 9.381], [-8.366, 11.582, 9.46], [-10.474, 7.3, 9.378], [-2.085, 7.417, 9.478], [-2.108, 3.163, 11.364], [-6.412, 9.03, 11.372], [0.097, 4.42, 11.405], [-8.437, 4.442, 11.403], [-10.331, 8.908, 11.419], [-4.188, 4.498, 11.425], [-2.09, 8.991, 11.61], [-8.406, 10.447, 11.661], [-6.237, 7.032, 13.3], [-8.73, 5.972, 13.352], [1.05, 5.343, 13.539], [-2.338, 2.002, 13.652], [-10.952, 7.782, 13.841], [-1.918, 7.669, 13.933], [-4.144, 4.963, 13.924], [-5.313, 9.264, 14.546], [-4.344, 7.066, 15.351], [-4.065, 2.871, 15.434], [-9.939, 5.63, 15.461], [1.465, 3.952, 15.519], [-1.534, 5.118, 15.889], [-0.641, 0.656, 15.931], [-8.121, 8.399, 15.943], [-6.813, 4.357, 15.995], [-5.344, 9.228, 17.038], [0.878, 6.243, 17.158], [-10.639, 7.694, 17.196], [-4.211, 4.912, 17.22], [-2.462, 2.886, 17.83], [-6.07, 6.727, 17.916], [-3.459, 7.476, 17.941], [-7.132, 11.024, 17.95], [-0.898, 8.16, 17.908], [-8.717, 5.929, 17.957], [2.743, 4.38, 17.972], [0.146, 3.662, 17.991], [-1.665, 5.565, 18.778], [-0.607, 1.097, 18.796], [-7.923, 8.495, 18.812], [-6.866, 4.104, 18.831], [-4.247, 4.766, 20.297], [-5.294, 9.183, 20.312], [-10.526, 7.722, 20.341], [0.933, 6.271, 20.251], [-2.161, 7.772, 20.282], [-7.399, 6.297, 20.276], [-8.437, 10.704, 20.296], [-1.253, 3.309, 20.244], [-6.893, 4.069, 21.833], [-7.892, 8.504, 21.847], [-0.629, 1.117, 21.796], [-1.671, 5.542, 21.8], [-2.468, 2.951, 22.579], [-3.501, 7.389, 22.577], [-8.724, 5.93, 22.572], [2.769, 4.422, 22.584], [-0.886, 8.115, 22.632], [-6.076, 6.629, 22.555], [-7.137, 11.077, 22.624], [0.154, 3.681, 22.539], [-4.269, 4.768, 23.449], [-5.3, 9.255, 23.483], [-10.561, 7.792, 23.465], [0.95, 6.285, 23.328]]}}, {"contact_face": "(11-21)", "contact_strains_percent": [5.6, -3.8], "area_angstrom2": 98.6, "formula": "As21Ga49La12Pt58Sb23", "electron_barrier_eV": 0.21, "hole_barrier_eV": 0.2, "interface_energy_J_per_m2": 0.16, "k_mesh": [4, 2, 1], "largest_force_eV_per_angstrom": 0.084, "relaxation_settled": true, "thickest_mixed_layer_angstrom": 2.0, "contact_atoms": 70, "contact_atoms_over_3.6_angstrom_from_the_semiconductors": 36, "structure_from_the_learned_potential": {"lattice_angstrom": [[4.176, 5.905, 0.0], [-12.527, 5.905, 0.0], [3.762, -4.043, 37.214]], "species": ["La", "La", "Pt", "Pt", "Pt", "Pt", "Pt", "Pt", "Pt", "Pt", "Pt", "Pt", "La", "La", "Pt", "Ga", "Ga", "Pt", "Pt", "Pt", "Pt", "Pt", "Ga", "Ga", "Sb", "Ga", "Pt", "Sb", "Sb", "As", "As", "As", "As", "Ga", "Ga", "Ga", "Ga", "Ga", "Ga", "Ga", "Ga", "Sb", "Sb", "Sb", "Sb", "As", "Ga", "As", "Ga", "As", "Ga", "As", "Ga", "Ga", "Sb", "Ga", "Sb", "Ga", "Sb", "Ga", "Sb", "As", "Ga", "As", "Ga", "As", "Ga", "As", "Ga", "Ga", "Sb", "Ga", "Sb", "Ga", "Sb", "Ga", "Sb", "As", "Ga", "As", "Ga", "As", "Ga", "As", "Ga", "Ga", "Sb", "Ga", "Sb", "Ga", "Sb", "Ga", "Sb", "As", "As", "As", "As", "Ga", "Ga", "Ga", "Ga", "Ga", "Ga", "Sb", "Ga", "Ga", "Sb", "Sb", "Sb", "Pt", "As", "Pt", "Pt", "Ga", "Ga", "Pt", "Pt", "Ga", "Pt", "Pt", "Ga", "Pt", "Pt", "La", "La", "Pt", "Pt", "Pt", "Pt", "La", "La", "Pt", "Pt", "Pt", "Pt", "Pt", "Pt", "Pt", "Pt", "Pt", "Pt", "La", "La", "Pt", "Pt", "Pt", "Pt", "Pt", "Pt", "Pt", "Pt", "Pt", "Pt", "La", "La", "Pt", "Pt", "Pt", "Pt", "Pt", "Pt", "Pt", "Pt"], "cartesian_positions_angstrom": [[-9.407, 7.631, -15.794], [-3.067, 4.715, -15.62], [2.3, 4.578, -15.639], [-2.662, 1.695, -15.543], [-8.896, 4.633, -15.563], [-0.135, 3.093, -15.574], [-4.056, 7.609, -15.463], [-1.282, 7.528, -15.427], [-6.418, 6.148, -15.402], [-7.468, 10.51, -15.363], [0.082, 5.491, -14.428], [-6.097, 8.676, -13.933], [-0.468, 0.665, -13.686], [-6.838, 3.587, -13.457], [1.447, 3.372, -13.365], [-9.879, 5.104, -13.322], [-8.517, 9.338, -13.148], [0.155, 7.963, -13.161], [-7.933, 6.722, -13.134], [-4.951, 6.349, -13.102], [-1.434, 3.431, -13.076], [-2.008, 6.329, -12.879], [-3.705, 4.348, -12.373], [0.049, 5.104, -11.838], [-10.237, 7.327, -11.762], [-6.311, 7.804, -11.552], [2.701, 4.933, -11.439], [-2.28, 1.608, -11.252], [-3.516, 6.903, -10.873], [-8.412, 4.679, -9.576], [-8.372, 10.416, -9.458], [-4.165, 4.533, -9.428], [0.029, 4.35, -9.387], [-6.242, 9.087, -9.463], [-10.334, 8.884, -9.395], [-2.295, 9.126, -9.355], [-2.121, 3.155, -9.167], [-8.324, 5.764, -7.344], [0.004, 5.767, -7.336], [-8.359, 11.684, -7.329], [-4.205, 5.856, -7.27], [-6.287, 7.445, -7.366], [-2.063, 7.403, -7.342], [-10.43, 7.331, -7.301], [-2.097, 1.434, -7.238], [-8.351, 4.429, -5.22], [-6.264, 8.96, -5.22], [-4.176, 4.429, -5.22], [-6.264, 3.055, -5.22], [-8.351, 10.334, -5.22], [2.088, 3.055, -5.22], [0.0, 4.429, -5.22], [-2.088, 3.055, -5.22], [-8.351, 5.803, -3.132], [-6.264, 7.381, -3.132], [-4.176, 5.803, -3.132], [-2.088, 7.381, -3.132], [-8.351, 11.708, -3.132], [-10.439, 7.381, -3.132], [0.0, 5.803, -3.132], [-2.088, 1.476, -3.132], [-8.351, 4.429, -1.044], [-6.264, 8.96, -1.044], [-4.176, 4.429, -1.044], [-6.264, 3.055, -1.044], [-8.351, 10.334, -1.044], [2.088, 3.055, -1.044], [0.0, 4.429, -1.044], [-2.088, 3.055, -1.044], [-8.351, 5.803, 1.044], [-6.264, 7.381, 1.044], [-4.176, 5.803, 1.044], [-2.088, 7.381, 1.044], [-8.351, 11.708, 1.044], [-10.439, 7.381, 1.044], [0.0, 5.803, 1.044], [-2.088, 1.476, 1.044], [-8.351, 4.429, 3.132], [-6.264, 8.96, 3.132], [-4.176, 4.429, 3.132], [-6.264, 3.055, 3.132], [-8.351, 10.334, 3.132], [2.088, 3.055, 3.132], [0.0, 4.429, 3.132], [-2.088, 3.055, 3.132], [-8.351, 5.803, 5.22], [-6.264, 7.381, 5.22], [-4.176, 5.803, 5.22], [-2.088, 7.381, 5.22], [-8.351, 11.708, 5.22], [-10.439, 7.381, 5.22], [0.0, 5.803, 5.22], [-2.088, 1.476, 5.22], [-8.35, 10.291, 7.227], [-0.012, 4.411, 7.202], [-8.332, 4.432, 7.257], [-4.209, 4.474, 7.342], [2.081, 3.104, 7.236], [-2.147, 3.084, 7.347], [-6.233, 8.958, 7.309], [-2.07, 8.918, 7.408], [-8.407, 5.883, 9.288], [-8.48, 11.629, 9.294], [-10.587, 7.493, 9.377], [-3.98, 5.704, 9.559], [0.142, 5.452, 9.407], [-1.828, 7.242, 9.609], [-5.615, 8.068, 9.734], [-2.099, 2.439, 10.033], [-6.348, 5.661, 10.572], [-6.651, 10.374, 10.685], [2.133, 5.765, 10.803], [0.281, 3.427, 10.826], [-7.742, 3.812, 11.432], [-4.725, 3.918, 11.558], [-10.779, 7.259, 12.025], [-2.032, 7.876, 12.165], [-0.714, 1.57, 12.427], [-8.22, 10.78, 12.474], [-3.366, 2.108, 12.479], [2.11, 3.689, 12.552], [-4.25, 6.15, 12.457], [-9.538, 5.029, 12.678], [-7.585, 7.574, 12.718], [-1.334, 4.941, 12.744], [-4.187, 8.736, 13.64], [2.082, 5.871, 13.819], [-0.123, 6.905, 14.776], [-6.385, 9.656, 14.846], [-5.189, 3.768, 14.843], [-11.317, 6.664, 15.051], [-2.845, 6.784, 14.73], [-9.122, 9.703, 14.848], [-1.691, 2.437, 14.676], [-8.062, 5.206, 14.865], [0.704, 3.764, 14.81], [-5.65, 6.674, 14.746], [-1.535, 4.778, 15.937], [-7.888, 7.663, 15.96], [-3.829, 5.632, 16.998], [-10.119, 8.644, 17.149], [-4.57, 8.571, 17.104], [1.655, 5.673, 17.158], [-6.581, 5.698, 17.113], [-0.384, 2.699, 17.109], [-1.429, 7.162, 17.101], [-7.69, 10.076, 17.166], [-3.125, 2.725, 17.015], [-9.375, 5.672, 17.175], [-5.345, 3.654, 18.212], [-11.633, 6.621, 18.305], [-7.621, 4.561, 19.304], [-1.335, 1.664, 19.466], [-8.243, 7.572, 19.37], [-2.008, 4.584, 19.327], [-6.217, 10.486, 19.401], [0.115, 7.576, 19.387], [-5.036, 6.042, 19.359], [1.072, 3.156, 19.441], [-2.668, 7.516, 19.443], [-8.992, 10.515, 19.48], [-4.957, 8.451, 20.479], [1.323, 5.566, 20.624]]}, "structure_relaxed_in_r2scan": {"lattice_angstrom": [[4.176, 5.905, 0.0], [-12.527, 5.905, 0.0], [3.831, -4.028, 37.249]], "species": ["La", "La", "Pt", "Pt", "Pt", "Pt", "Pt", "Pt", "Pt", "Pt", "Pt", "Pt", "La", "La", "Pt", "Ga", "Ga", "Pt", "Pt", "Pt", "Pt", "Pt", "Ga", "Ga", "Sb", "Ga", "Pt", "Sb", "Sb", "As", "As", "As", "As", "Ga", "Ga", "Ga", "Ga", "Ga", "Ga", "Ga", "Ga", "Sb", "Sb", "Sb", "Sb", "As", "Ga", "As", "Ga", "As", "Ga", "As", "Ga", "Ga", "Sb", "Ga", "Sb", "Ga", "Sb", "Ga", "Sb", "As", "Ga", "As", "Ga", "As", "Ga", "As", "Ga", "Ga", "Sb", "Ga", "Sb", "Ga", "Sb", "Ga", "Sb", "As", "Ga", "As", "Ga", "As", "Ga", "As", "Ga", "Ga", "Sb", "Ga", "Sb", "Ga", "Sb", "Ga", "Sb", "As", "As", "As", "As", "Ga", "Ga", "Ga", "Ga", "Ga", "Ga", "Sb", "Ga", "Ga", "Sb", "Sb", "Sb", "Pt", "As", "Pt", "Pt", "Ga", "Ga", "Pt", "Pt", "Ga", "Pt", "Pt", "Ga", "Pt", "Pt", "La", "La", "Pt", "Pt", "Pt", "Pt", "La", "La", "Pt", "Pt", "Pt", "Pt", "Pt", "Pt", "Pt", "Pt", "Pt", "Pt", "La", "La", "Pt", "Pt", "Pt", "Pt", "Pt", "Pt", "Pt", "Pt", "Pt", "Pt", "La", "La", "Pt", "Pt", "Pt", "Pt", "Pt", "Pt", "Pt", "Pt"], "cartesian_positions_angstrom": [[-9.42, 7.636, -15.836], [-3.067, 4.715, -15.629], [2.271, 4.584, -15.651], [-2.687, 1.638, -15.596], [-8.913, 4.615, -15.587], [-0.145, 3.088, -15.561], [-4.104, 7.647, -15.505], [-1.335, 7.497, -15.443], [-6.463, 6.166, -15.417], [-7.493, 10.491, -15.415], [0.106, 5.518, -14.383], [-6.123, 8.691, -13.941], [-0.466, 0.669, -13.728], [-6.863, 3.574, -13.499], [1.454, 3.382, -13.368], [-9.896, 5.117, -13.352], [-8.524, 9.372, -13.124], [0.145, 8.04, -13.26], [-7.948, 6.745, -13.127], [-4.938, 6.386, -13.185], [-1.379, 3.448, -13.033], [-1.968, 6.338, -12.827], [-3.686, 4.395, -12.458], [0.091, 5.104, -11.796], [-10.248, 7.308, -11.79], [-6.302, 7.813, -11.571], [2.729, 4.986, -11.425], [-2.379, 1.64, -11.28], [-3.582, 6.828, -10.854], [-8.408, 4.674, -9.589], [-8.361, 10.418, -9.449], [-4.17, 4.521, -9.363], [0.033, 4.342, -9.367], [-6.247, 9.065, -9.471], [-10.325, 8.889, -9.412], [-2.29, 9.168, -9.245], [-2.106, 3.149, -9.178], [-8.311, 5.751, -7.341], [0.037, 5.762, -7.325], [-8.344, 11.68, -7.321], [-4.201, 5.87, -7.238], [-6.288, 7.441, -7.362], [-2.041, 7.382, -7.325], [-10.414, 7.324, -7.308], [-2.077, 1.44, -7.241], [-8.351, 4.429, -5.22], [-6.264, 8.96, -5.22], [-4.176, 4.429, -5.22], [-6.264, 3.055, -5.22], [-8.351, 10.334, -5.22], [2.088, 3.055, -5.22], [0.0, 4.429, -5.22], [-2.088, 3.055, -5.22], [-8.351, 5.803, -3.132], [-6.264, 7.381, -3.132], [-4.176, 5.803, -3.132], [-2.088, 7.381, -3.132], [-8.351, 11.708, -3.132], [-10.439, 7.381, -3.132], [0.0, 5.803, -3.132], [-2.088, 1.476, -3.132], [-8.351, 4.429, -1.044], [-6.264, 8.96, -1.044], [-4.176, 4.429, -1.044], [-6.264, 3.055, -1.044], [-8.351, 10.334, -1.044], [2.088, 3.055, -1.044], [0.0, 4.429, -1.044], [-2.088, 3.055, -1.044], [-8.351, 5.803, 1.044], [-6.264, 7.381, 1.044], [-4.176, 5.803, 1.044], [-2.088, 7.381, 1.044], [-8.351, 11.708, 1.044], [-10.439, 7.381, 1.044], [0.0, 5.803, 1.044], [-2.088, 1.476, 1.044], [-8.351, 4.429, 3.132], [-6.264, 8.96, 3.132], [-4.176, 4.429, 3.132], [-6.264, 3.055, 3.132], [-8.351, 10.334, 3.132], [2.088, 3.055, 3.132], [0.0, 4.429, 3.132], [-2.088, 3.055, 3.132], [-8.351, 5.803, 5.22], [-6.264, 7.381, 5.22], [-4.176, 5.803, 5.22], [-2.088, 7.381, 5.22], [-8.351, 11.708, 5.22], [-10.439, 7.381, 5.22], [0.0, 5.803, 5.22], [-2.088, 1.476, 5.22], [-8.37, 10.299, 7.214], [-0.024, 4.408, 7.187], [-8.334, 4.422, 7.237], [-4.204, 4.494, 7.355], [2.056, 3.105, 7.235], [-2.153, 3.08, 7.355], [-6.247, 8.955, 7.312], [-2.057, 8.93, 7.403], [-8.448, 5.869, 9.277], [-8.455, 11.657, 9.266], [-10.573, 7.525, 9.376], [-3.981, 5.74, 9.61], [0.134, 5.428, 9.416], [-1.808, 7.249, 9.56], [-5.625, 8.052, 9.73], [-2.08, 2.388, 10.039], [-6.388, 5.623, 10.553], [-6.656, 10.381, 10.653], [2.159, 5.725, 10.769], [0.263, 3.443, 10.872], [-7.813, 3.777, 11.38], [-4.754, 3.885, 11.591], [-10.761, 7.244, 12.046], [-2.083, 7.855, 12.121], [-0.712, 1.584, 12.437], [-8.237, 10.792, 12.426], [-3.4, 2.073, 12.49], [2.079, 3.685, 12.577], [-4.261, 6.124, 12.43], [-9.59, 4.98, 12.705], [-7.625, 7.541, 12.749], [-1.385, 4.886, 12.779], [-4.22, 8.681, 13.601], [2.096, 5.864, 13.816], [-0.113, 6.849, 14.795], [-6.338, 9.608, 14.901], [-5.188, 3.731, 14.884], [-11.35, 6.634, 15.08], [-2.832, 6.786, 14.725], [-9.079, 9.703, 14.829], [-1.7, 2.427, 14.678], [-8.066, 5.171, 14.844], [0.72, 3.77, 14.848], [-5.641, 6.645, 14.744], [-1.526, 4.764, 15.937], [-7.888, 7.632, 15.942], [-3.825, 5.622, 17.003], [-10.101, 8.636, 17.132], [-4.565, 8.556, 17.144], [1.728, 5.687, 17.183], [-6.584, 5.671, 17.112], [-0.381, 2.69, 17.121], [-1.456, 7.154, 17.101], [-7.675, 10.06, 17.184], [-3.105, 2.722, 17.04], [-9.364, 5.657, 17.162], [-5.334, 3.642, 18.213], [-11.612, 6.631, 18.314], [-7.595, 4.564, 19.33], [-1.297, 1.674, 19.499], [-8.266, 7.567, 19.374], [-1.988, 4.59, 19.3], [-6.178, 10.539, 19.436], [0.135, 7.564, 19.386], [-5.018, 6.039, 19.362], [1.111, 3.186, 19.438], [-2.636, 7.546, 19.47], [-8.951, 10.538, 19.504], [-4.948, 8.459, 20.481], [1.378, 5.59, 20.662]]}}], "notes_on_the_results": {"notes": ["in 1 of its 2 cells the two crystals have mixed, so the interface isn't abrupt: the barrier there is that of the mixed layer found, and not of the contact's own crystal and face, and the interface energy includes the heat of that reaction, as far as this thin cell and short search let it go", "the search could add or remove atoms at the chemical potentials given, as if from a reservoir, and the interface energy includes what that gained; had the two crystals been their only source, with pure elements left over or the alloy's proportions shifted, the same cells would give 0.45 J/m², or less if those elements reacted in turn"]}, "run_times": ["structure search with the learned potential PET-MAD, 2 runs (163 to 169 atoms): 827 to 941 s each on 16 vCPUs (AMD EPYC).", "r²SCAN relaxation in our DFT code (169 atoms): 138 s on 60 vCPUs (AMD EPYC).", "r²SCAN single point in our DFT code (169 atoms): 364 s on 60 vCPUs (AMD EPYC).", "r²SCAN relaxation in our DFT code (163 atoms): 207 s on 16 vCPUs (AMD EPYC).", "r²SCAN single point in our DFT code (163 atoms): 92 s on 60 vCPUs (AMD EPYC)."]}